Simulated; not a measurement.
{"formula": "Na2SrZnAs2", "space_group": "Pmc2_1", "property": "effective masses", "method": {"name": "r²SCAN without spin–orbit coupling or phonons, as the bare bands' conductivity masses, averaged over each edge's carriers at 300 K", "program": "The DFT code and BoltzTraP2 26.3.1", "known_error": "In our tests against HSE06 with spin–orbit coupling, r²SCAN's mean masses were 8% off for the electrons of 12 semiconductors and 13% off for the holes of nine, which were mostly too light."}, "notes": ["A carrier's mass is the harmonic mean over directions.", "The distance to the next band is the least at one k-point, among the states within 0.1 eV of the edge."], "caution": "The crystal's structure or ground state is in some doubt; see the notes after the results.", "structure": {"cell": {"a": 4.401, "b": 8.428, "c": 7.583}, "sites": [["Na", "2a", 0, 0.1602, 0], ["Na", "2b", 0.5, 0.0781, 0.3273], ["Sr", "2a", 0, 0.4428, 0.356], ["Zn", "2b", 0.5, 0.3106, 0.7053], ["As", "2a", 0, 0.1681, 0.6229], ["As", "2b", 0.5, 0.378, 0.0664]], "relaxed_in": "r²SCAN", "starting_structure": "a calculated one from the Alexandria database"}, "values": {"electron_mass_mₑ": 0.099, "electron_masses_by_direction_mₑ": {"along a": 0.085, "along c": 0.1, "along b": 0.11}, "electron_density_of_states_mass_mₑ": 0.09, "effective_density_of_conduction_states_at_300_K_per_cm3": 6.8e+17, "conduction_bottom_at": "Γ", "distance_to_the_next_conduction_band_eV": 0.9, "hole_mass_mₑ": 0.5, "hole_masses_by_direction_mₑ": {"along a": 0.2, "along c": 1.2, "along b": 16}, "hole_density_of_states_mass_mₑ": 1.2, "effective_density_of_valence_states_at_300_K_per_cm3": 3.2e+19, "valence_top_at": "Γ", "distance_to_the_next_valence_band_eV": 0.07}, "ground_state": {"method": "r²SCAN", "program": "dft", "energy_above_hull_meV_per_atom": 0, "magnetic_order": "none"}, "notes_on_the_results": {"notes": ["The remaining notes are on the crystal's structure and ground state.", "In r²SCAN, a gap as narrow as this crystal's is often half the real one, or less."]}, "run_times": {"this_property": ["r²SCAN single point with band energies (12 atoms, 90 k-points, bands at 45 k-points): 43 s on 4 vCPUs (Intel Xeon).", "r²SCAN single point with band energies, 5 runs (12 atoms, 90 k-points): from 10 s (bands at 90 k-points) to 50 s (bands at 320 k-points) on 16 vCPUs, summing to 2.0 min.", "BoltzTraP2, band interpolation and Boltzmann transport (12 atoms, 4 bands, 495 irreducible k-points): 14 s on 4 vCPUs (Intel Xeon).", "Together these used 36 vCPU-minutes."]}}